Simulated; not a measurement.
{"formula": "Na2Ni(SO4)2·4H2O", "space_group": "P2_1/c", "property": "infrared spectrum", "method": {"name": "r²SCAN+U (U = 2.4 eV on Ni), from the harmonic vibrations at Γ and the Born charges, with those charges from Berry phases, and with the electronic permittivity in HSE06", "program": "dft", "known_error": "In our tests of r²SCAN on 200 measured infrared and Raman lines of 41 crystals, half of the frequencies were within 1.6% and nine in ten within 7%, soft ones worst, but no intensity was compared with a measurement; none of those tests was on a magnet."}, "notes": ["In our tests HSE06's electronic permittivity was 5% below the measured one in MnO, and 7 to 25% below PBEsol+U's in four oxides.", "By symmetry, the optical modes are 36Ag + 36Bg, seen in Raman spectra alone; and 38Au + 37Bu, seen in infrared spectra alone.", "Only a few kinds of bond are examined in naming a mode's motion, so it may also stretch others.", "The lines are at their harmonic, transverse frequencies. Stability away from Γ wasn't calculated. Intensities are areas, averaged over directions and for a mole of the formula as it's written. A relative one has the largest as 100, and is null where symmetry forbids the line. Brackets give the direction of the field that is absorbed. Only the main shares of the kinetic energy are given.", "Harmonic stretches of bonds to H lie several per cent above the real ones.", "The remaining notes are on the crystal's structure and ground state.", "In our tests on oxides of divalent Mn or Ni, the gap in r²SCAN with a U was mostly too narrow, by up to 1.8 eV.", "r²SCAN+U can choose the wrong magnetic order, or give one to a crystal that really has none."], "caution": "Some of these results are doubtful; see the notes after them.", "values": {"infrared_active_lines": 75, "strongest_line_cm-1": 3523, "its_intensity_km_per_mol": 2092, "total_intensity_km_per_mol": 19419, "highest_polar_longitudinal_frequency_cm-1": 3552, "lines": [{"frequency_cm-1": 69, "symmetry": "Bu (⊥ b)", "relative_intensity": 0, "raman_active": false, "kinetic_energy": "O 61%, Ni 20%"}, {"frequency_cm-1": 81, "symmetry": "Ag", "relative_intensity": null, "raman_active": true, "kinetic_energy": "O 72%"}, {"frequency_cm-1": 82, "symmetry": "Au (∥ b)", "relative_intensity": 0, "raman_active": false, "kinetic_energy": "O 49%, Ni 27%"}, {"frequency_cm-1": 84, "symmetry": "Bg", "relative_intensity": null, "raman_active": true, "kinetic_energy": "O 65%, S 17%, Na 16%"}, {"frequency_cm-1": 87, "symmetry": "Ag", "relative_intensity": null, "raman_active": true, "kinetic_energy": "O 76%, S 18%", "motion": "shifts SO₄ groups"}, {"frequency_cm-1": 90, "symmetry": "Bg", "relative_intensity": null, "raman_active": true, "kinetic_energy": "O 84%"}, {"frequency_cm-1": 97, "symmetry": "Au (∥ b)", "relative_intensity": 0, "raman_active": false, "kinetic_energy": "O 67%, Ni 22%"}, {"frequency_cm-1": 102, "symmetry": "Bg", "relative_intensity": null, "raman_active": true, "kinetic_energy": "O 73%, Na 16%"}, {"frequency_cm-1": 107, "symmetry": "Bu (⊥ b)", "relative_intensity": 0, "raman_active": false, "kinetic_energy": "O 74%"}, {"frequency_cm-1": 115, "symmetry": "Ag", "relative_intensity": null, "raman_active": true, "kinetic_energy": "O 64%, S 23%", "motion": "shifts SO₄ groups"}, {"frequency_cm-1": 118, "symmetry": "Au (∥ b)", "relative_intensity": 0, "raman_active": false, "kinetic_energy": "O 52%, S 24%, Na 16%", "motion": "shifts SO₄ groups"}, {"frequency_cm-1": 124, "symmetry": "Bu (⊥ b)", "relative_intensity": 4, "raman_active": false, "kinetic_energy": "O 66%, Na 19%"}, {"frequency_cm-1": 125, "symmetry": "Ag", "relative_intensity": null, "raman_active": true, "kinetic_energy": "O 74%, S 18%", "motion": "shifts SO₄ groups"}, {"frequency_cm-1": 126, "symmetry": "Au (∥ b)", "relative_intensity": 0, "raman_active": false, "kinetic_energy": "O 73%", "motion": "turns SO₄ groups"}, {"frequency_cm-1": 128, "symmetry": "Au (∥ b)", "relative_intensity": 0, "raman_active": false, "kinetic_energy": "O 63%"}, {"frequency_cm-1": 130, "symmetry": "Bg", "relative_intensity": null, "raman_active": true, "kinetic_energy": "O 75%"}, {"frequency_cm-1": 134, "symmetry": "Bg", "relative_intensity": null, "raman_active": true, "kinetic_energy": "O 51%, Na 35%"}, {"frequency_cm-1": 144, "symmetry": "Ag", "relative_intensity": null, "raman_active": true, "kinetic_energy": "O 61%, Na 38%"}, {"frequency_cm-1": 145, "symmetry": "Bu (⊥ b)", "relative_intensity": 0, "raman_active": false, "kinetic_energy": "O 59%, Ni 24%"}, {"frequency_cm-1": 148, "symmetry": "Ag", "relative_intensity": null, "raman_active": true, "kinetic_energy": "Na 75%, O 20%"}, {"frequency_cm-1": 149, "symmetry": "Au (∥ b)", "relative_intensity": 1, "raman_active": false, "kinetic_energy": "Na 60%, O 19%, Ni 18%"}, {"frequency_cm-1": 153, "symmetry": "Bu (⊥ b)", "relative_intensity": 5, "raman_active": false, "kinetic_energy": "O 50%, Ni 32%"}, {"frequency_cm-1": 157, "symmetry": "Bg", "relative_intensity": null, "raman_active": true, "kinetic_energy": "O 55%, Na 28%, S 16%"}, {"frequency_cm-1": 161, "symmetry": "Bu (⊥ b)", "relative_intensity": 2, "raman_active": false, "kinetic_energy": "Na 48%, O 31%"}, {"frequency_cm-1": 164, "symmetry": "Au (∥ b)", "relative_intensity": 2, "raman_active": false, "kinetic_energy": "O 38%, Ni 37%, Na 16%"}, {"frequency_cm-1": 171, "symmetry": "Ag", "relative_intensity": null, "raman_active": true, "kinetic_energy": "O 66%, Na 27%"}, {"frequency_cm-1": 178, "symmetry": "Au (∥ b)", "relative_intensity": 3, "raman_active": false, "kinetic_energy": "O 71%"}, {"frequency_cm-1": 180, "symmetry": "Bg", "relative_intensity": null, "raman_active": true, "kinetic_energy": "Na 50%, O 43%"}, {"frequency_cm-1": 182, "symmetry": "Bu (⊥ b)", "relative_intensity": 3, "raman_active": false, "kinetic_energy": "O 36%, Ni 31%, Na 26%"}, {"frequency_cm-1": 186, "symmetry": "Au (∥ b)", "relative_intensity": 4, "raman_active": false, "kinetic_energy": "Na 64%, O 21%"}, {"frequency_cm-1": 196, "symmetry": "Ag", "relative_intensity": null, "raman_active": true, "kinetic_energy": "O 53%, Na 41%"}, {"frequency_cm-1": 196, "symmetry": "Bu (⊥ b)", "relative_intensity": 7, "raman_active": false, "kinetic_energy": "Na 61%, O 24%"}, {"frequency_cm-1": 196, "symmetry": "Bg", "relative_intensity": null, "raman_active": true, "kinetic_energy": "Na 47%, O 40%"}, {"frequency_cm-1": 205, "symmetry": "Ag", "relative_intensity": null, "raman_active": true, "kinetic_energy": "O 62%, Na 26%", "motion": "shifts H₂O groups"}, {"frequency_cm-1": 211, "symmetry": "Bg", "relative_intensity": null, "raman_active": true, "kinetic_energy": "O 49%, Na 43%"}, {"frequency_cm-1": 215, "symmetry": "Bu (⊥ b)", "relative_intensity": 0, "raman_active": false, "kinetic_energy": "O 55%, Na 29%"}, {"frequency_cm-1": 217, "symmetry": "Ag", "relative_intensity": null, "raman_active": true, "kinetic_energy": "O 77%"}, {"frequency_cm-1": 220, "symmetry": "Au (∥ b)", "relative_intensity": 0, "raman_active": false, "kinetic_energy": "O 75%", "motion": "shifts H₂O groups"}, {"frequency_cm-1": 226, "symmetry": "Au (∥ b)", "relative_intensity": 0, "raman_active": false, "kinetic_energy": "Na 47%, O 42%"}, {"frequency_cm-1": 230, "symmetry": "Bg", "relative_intensity": null, "raman_active": true, "kinetic_energy": "O 76%"}, {"frequency_cm-1": 230, "symmetry": "Bu (⊥ b)", "relative_intensity": 3, "raman_active": false, "kinetic_energy": "O 58%, Na 25%"}, {"frequency_cm-1": 234, "symmetry": "Bg", "relative_intensity": null, "raman_active": true, "kinetic_energy": "O 86%", "motion": "shifts H₂O groups"}, {"frequency_cm-1": 245, "symmetry": "Ag", "relative_intensity": null, "raman_active": true, "kinetic_energy": "O 77%", "motion": "shifts H₂O groups"}, {"frequency_cm-1": 246, "symmetry": "Au (∥ b)", "relative_intensity": 0, "raman_active": false, "kinetic_energy": "O 80%", "motion": "shifts H₂O groups"}, {"frequency_cm-1": 246, "symmetry": "Bu (⊥ b)", "relative_intensity": 5, "raman_active": false, "kinetic_energy": "O 68%, Ni 16%", "motion": "shifts H₂O groups"}, {"frequency_cm-1": 259, "symmetry": "Bu (⊥ b)", "relative_intensity": 2, "raman_active": false, "kinetic_energy": "O 64%, Ni 18%", "motion": "shifts H₂O groups"}, {"frequency_cm-1": 260, "symmetry": "Au (∥ b)", "relative_intensity": 1, "raman_active": false, "kinetic_energy": "O 47%, Ni 37%"}, {"frequency_cm-1": 268, "symmetry": "Ag", "relative_intensity": null, "raman_active": true, "kinetic_energy": "O 80%", "motion": "shifts H₂O groups"}, {"frequency_cm-1": 273, "symmetry": "Au (∥ b)", "relative_intensity": 2, "raman_active": false, "kinetic_energy": "O 76%"}, {"frequency_cm-1": 277, "symmetry": "Bg", "relative_intensity": null, "raman_active": true, "kinetic_energy": "O 84%", "motion": "shifts H₂O groups"}, {"frequency_cm-1": 279, "symmetry": "Bu (⊥ b)", "relative_intensity": 0, "raman_active": false, "kinetic_energy": "O 81%", "motion": "shifts H₂O groups"}, {"frequency_cm-1": 287, "symmetry": "Ag", "relative_intensity": null, "raman_active": true, "kinetic_energy": "O 69%, Na 23%", "motion": "shifts H₂O groups"}, {"frequency_cm-1": 290, "symmetry": "Au (∥ b)", "relative_intensity": 2, "raman_active": false, "kinetic_energy": "O 72%", "motion": "shifts H₂O groups"}, {"frequency_cm-1": 291, "symmetry": "Bg", "relative_intensity": null, "raman_active": true, "kinetic_energy": "O 70%, Na 22%", "motion": "shifts H₂O groups"}, {"frequency_cm-1": 297, "symmetry": "Bu (⊥ b)", "relative_intensity": 1, "raman_active": false, "kinetic_energy": "O 70%", "motion": "shifts H₂O groups"}, {"frequency_cm-1": 317, "symmetry": "Ag", "relative_intensity": null, "raman_active": true, "kinetic_energy": "O 90%", "motion": "shifts H₂O groups"}, {"frequency_cm-1": 321, "symmetry": "Bg", "relative_intensity": null, "raman_active": true, "kinetic_energy": "O 87%", "motion": "shifts H₂O groups"}, {"frequency_cm-1": 372, "symmetry": "Au (∥ b)", "relative_intensity": 0, "raman_active": false, "kinetic_energy": "O 65%, Ni 27%", "motion": "shifts H₂O groups"}, {"frequency_cm-1": 374, "symmetry": "Bu (⊥ b)", "relative_intensity": 0, "raman_active": false, "kinetic_energy": "O 66%, Ni 27%", "motion": "shifts H₂O groups"}, {"frequency_cm-1": 385, "symmetry": "Ag", "relative_intensity": null, "raman_active": true, "kinetic_energy": "O 92%", "motion": "shifts H₂O groups"}, {"frequency_cm-1": 389, "symmetry": "Bg", "relative_intensity": null, "raman_active": true, "kinetic_energy": "O 92%", "motion": "shifts H₂O groups"}, {"frequency_cm-1": 413, "symmetry": "Au (∥ b)", "relative_intensity": 0, "raman_active": false, "kinetic_energy": "O 72%, Ni 23%", "motion": "shifts H₂O groups"}, {"frequency_cm-1": 422, "symmetry": "Bu (⊥ b)", "relative_intensity": 2, "raman_active": false, "kinetic_energy": "O 70%, Ni 24%", "motion": "shifts H₂O groups"}, {"frequency_cm-1": 439, "symmetry": "Au (∥ b)", "relative_intensity": 0, "raman_active": false, "kinetic_energy": "O 94%", "motion": "bends SO₄ groups"}, {"frequency_cm-1": 440, "symmetry": "Bg", "relative_intensity": null, "raman_active": true, "kinetic_energy": "O 96%", "motion": "bends SO₄ groups"}, {"frequency_cm-1": 442, "symmetry": "Bu (⊥ b)", "relative_intensity": 0, "raman_active": false, "kinetic_energy": "O 98%", "motion": "bends SO₄ groups"}, {"frequency_cm-1": 443, "symmetry": "Ag", "relative_intensity": null, "raman_active": true, "kinetic_energy": "O 99%", "motion": "bends SO₄ groups"}, {"frequency_cm-1": 464, "symmetry": "Bg", "relative_intensity": null, "raman_active": true, "kinetic_energy": "O 86%", "motion": "bends SO₄ groups"}, {"frequency_cm-1": 471, "symmetry": "Bu (⊥ b)", "relative_intensity": 2, "raman_active": false, "kinetic_energy": "O 92%", "motion": "bends SO₄ groups"}, {"frequency_cm-1": 476, "symmetry": "Ag", "relative_intensity": null, "raman_active": true, "kinetic_energy": "O 94%", "motion": "bends SO₄ groups"}, {"frequency_cm-1": 479, "symmetry": "Au (∥ b)", "relative_intensity": 2, "raman_active": false, "kinetic_energy": "O 87%", "motion": "bends SO₄ groups"}, {"frequency_cm-1": 515, "symmetry": "Bu (⊥ b)", "relative_intensity": 7, "raman_active": false, "kinetic_energy": "H 80%, O 16%", "motion": "turns H₂O groups"}, {"frequency_cm-1": 519, "symmetry": "Ag", "relative_intensity": null, "raman_active": true, "kinetic_energy": "H 82%", "motion": "turns H₂O groups"}, {"frequency_cm-1": 526, "symmetry": "Bg", "relative_intensity": null, "raman_active": true, "kinetic_energy": "H 78%, O 22%", "motion": "turns H₂O groups"}, {"frequency_cm-1": 528, "symmetry": "Au (∥ b)", "relative_intensity": 2, "raman_active": false, "kinetic_energy": "H 80%, O 19%", "motion": "turns H₂O groups"}, {"frequency_cm-1": 590, "symmetry": "Bg", "relative_intensity": null, "raman_active": true, "kinetic_energy": "O 65%, H 18%, S 17%", "motion": "bends SO₄ groups"}, {"frequency_cm-1": 595, "symmetry": "Bu (⊥ b)", "relative_intensity": 7, "raman_active": false, "kinetic_energy": "O 75%, S 21%", "motion": "bends SO₄ groups"}, {"frequency_cm-1": 599, "symmetry": "Au (∥ b)", "relative_intensity": 3, "raman_active": false, "kinetic_energy": "O 77%, S 20%", "motion": "bends SO₄ groups"}, {"frequency_cm-1": 601, "symmetry": "Ag", "relative_intensity": null, "raman_active": true, "kinetic_energy": "O 78%, S 20%", "motion": "bends SO₄ groups"}, {"frequency_cm-1": 605, "symmetry": "Bu (⊥ b)", "relative_intensity": 3, "raman_active": false, "kinetic_energy": "O 60%, H 26%", "motion": "bends SO₄ groups"}, {"frequency_cm-1": 606, "symmetry": "Bg", "relative_intensity": null, "raman_active": true, "kinetic_energy": "O 76%, S 20%", "motion": "bends SO₄ groups"}, {"frequency_cm-1": 607, "symmetry": "Ag", "relative_intensity": null, "raman_active": true, "kinetic_energy": "O 68%, S 19%", "motion": "bends SO₄ groups"}, {"frequency_cm-1": 609, "symmetry": "Au (∥ b)", "relative_intensity": 0, "raman_active": false, "kinetic_energy": "O 73%, S 19%", "motion": "bends SO₄ groups"}, {"frequency_cm-1": 616, "symmetry": "Ag", "relative_intensity": null, "raman_active": true, "kinetic_energy": "O 62%, H 19%, S 18%", "motion": "bends SO₄ groups"}, {"frequency_cm-1": 623, "symmetry": "Bu (⊥ b)", "relative_intensity": 6, "raman_active": false, "kinetic_energy": "O 65%, S 20%", "motion": "bends SO₄ groups"}, {"frequency_cm-1": 623, "symmetry": "Au (∥ b)", "relative_intensity": 1, "raman_active": false, "kinetic_energy": "O 65%, S 18%, H 16%", "motion": "bends SO₄ groups"}, {"frequency_cm-1": 625, "symmetry": "Bg", "relative_intensity": null, "raman_active": true, "kinetic_energy": "O 72%, S 19%", "motion": "bends SO₄ groups"}, {"frequency_cm-1": 646, "symmetry": "Au (∥ b)", "relative_intensity": 13, "raman_active": false, "kinetic_energy": "H 70%, O 23%", "motion": "turns H₂O groups"}, {"frequency_cm-1": 654, "symmetry": "Ag", "relative_intensity": null, "raman_active": true, "kinetic_energy": "H 68%, O 25%", "motion": "turns H₂O groups"}, {"frequency_cm-1": 685, "symmetry": "Bu (⊥ b)", "relative_intensity": 2, "raman_active": false, "kinetic_energy": "H 61%, O 32%", "motion": "turns H₂O groups"}, {"frequency_cm-1": 698, "symmetry": "Bg", "relative_intensity": null, "raman_active": true, "kinetic_energy": "H 66%, O 28%", "motion": "turns H₂O groups"}, {"frequency_cm-1": 731, "symmetry": "Bg", "relative_intensity": null, "raman_active": true, "kinetic_energy": "H 95%", "motion": "turns H₂O groups"}, {"frequency_cm-1": 738, "symmetry": "Ag", "relative_intensity": null, "raman_active": true, "kinetic_energy": "H 93%", "motion": "turns H₂O groups"}, {"frequency_cm-1": 738, "symmetry": "Au (∥ b)", "relative_intensity": 8, "raman_active": false, "kinetic_energy": "H 93%", "motion": "turns H₂O groups"}, {"frequency_cm-1": 758, "symmetry": "Ag", "relative_intensity": null, "raman_active": true, "kinetic_energy": "H 90%", "motion": "turns H₂O groups"}, {"frequency_cm-1": 769, "symmetry": "Bu (⊥ b)", "relative_intensity": 33, "raman_active": false, "kinetic_energy": "H 92%", "motion": "turns H₂O groups"}, {"frequency_cm-1": 774, "symmetry": "Bu (⊥ b)", "relative_intensity": 9, "raman_active": false, "kinetic_energy": "H 91%", "motion": "turns H₂O groups"}, {"frequency_cm-1": 805, "symmetry": "Bg", "relative_intensity": null, "raman_active": true, "kinetic_energy": "H 86%", "motion": "turns H₂O groups"}, {"frequency_cm-1": 820, "symmetry": "Au (∥ b)", "relative_intensity": 28, "raman_active": false, "kinetic_energy": "H 88%", "motion": "turns H₂O groups"}, {"frequency_cm-1": 902, "symmetry": "Bu (⊥ b)", "relative_intensity": 15, "raman_active": false, "kinetic_energy": "H 89%", "motion": "turns H₂O groups"}, {"frequency_cm-1": 906, "symmetry": "Au (∥ b)", "relative_intensity": 0, "raman_active": false, "kinetic_energy": "H 87%", "motion": "turns H₂O groups"}, {"frequency_cm-1": 911, "symmetry": "Ag", "relative_intensity": null, "raman_active": true, "kinetic_energy": "H 83%, O 16%", "motion": "turns H₂O groups"}, {"frequency_cm-1": 917, "symmetry": "Bg", "relative_intensity": null, "raman_active": true, "kinetic_energy": "H 85%", "motion": "turns H₂O groups"}, {"frequency_cm-1": 957, "symmetry": "Bg", "relative_intensity": null, "raman_active": true, "kinetic_energy": "H 80%, O 18%", "motion": "turns H₂O groups"}, {"frequency_cm-1": 964, "symmetry": "Ag", "relative_intensity": null, "raman_active": true, "kinetic_energy": "H 93%", "motion": "turns H₂O groups"}, {"frequency_cm-1": 968, "symmetry": "Au (∥ b)", "relative_intensity": 0, "raman_active": false, "kinetic_energy": "H 56%, O 40%", "motion": "turns H₂O groups"}, {"frequency_cm-1": 969, "symmetry": "Bu (⊥ b)", "relative_intensity": 8, "raman_active": false, "kinetic_energy": "H 75%, O 23%", "motion": "turns H₂O groups"}, {"frequency_cm-1": 978, "symmetry": "Ag", "relative_intensity": null, "raman_active": true, "kinetic_energy": "O 95%", "motion": "stretches S–O symmetrically"}, {"frequency_cm-1": 981, "symmetry": "Bu (⊥ b)", "relative_intensity": 8, "raman_active": false, "kinetic_energy": "O 79%, H 19%", "motion": "stretches S–O symmetrically"}, {"frequency_cm-1": 984, "symmetry": "Au (∥ b)", "relative_intensity": 0, "raman_active": false, "kinetic_energy": "O 62%, H 35%", "motion": "stretches S–O symmetrically"}, {"frequency_cm-1": 986, "symmetry": "Bg", "relative_intensity": null, "raman_active": true, "kinetic_energy": "O 81%, H 18%", "motion": "stretches S–O symmetrically"}, {"frequency_cm-1": 1054, "symmetry": "Ag", "relative_intensity": null, "raman_active": true, "kinetic_energy": "O 53%, S 43%", "motion": "stretches S–O antisymmetrically"}, {"frequency_cm-1": 1062, "symmetry": "Au (∥ b)", "relative_intensity": 3, "raman_active": false, "kinetic_energy": "O 52%, S 40%", "motion": "stretches S–O antisymmetrically"}, {"frequency_cm-1": 1062, "symmetry": "Bu (⊥ b)", "relative_intensity": 64, "raman_active": false, "kinetic_energy": "O 52%, S 43%", "motion": "stretches S–O antisymmetrically"}, {"frequency_cm-1": 1070, "symmetry": "Bg", "relative_intensity": null, "raman_active": true, "kinetic_energy": "O 53%, S 42%", "motion": "stretches S–O antisymmetrically"}, {"frequency_cm-1": 1096, "symmetry": "Bu (⊥ b)", "relative_intensity": 56, "raman_active": false, "kinetic_energy": "O 55%, S 42%", "motion": "stretches S–O antisymmetrically"}, {"frequency_cm-1": 1107, "symmetry": "Ag", "relative_intensity": null, "raman_active": true, "kinetic_energy": "O 54%, S 41%", "motion": "stretches S–O antisymmetrically"}, {"frequency_cm-1": 1108, "symmetry": "Au (∥ b)", "relative_intensity": 25, "raman_active": false, "kinetic_energy": "O 54%, S 42%", "motion": "stretches S–O antisymmetrically"}, {"frequency_cm-1": 1165, "symmetry": "Bg", "relative_intensity": null, "raman_active": true, "kinetic_energy": "O 53%, S 42%", "motion": "stretches S–O antisymmetrically"}, {"frequency_cm-1": 1165, "symmetry": "Au (∥ b)", "relative_intensity": 38, "raman_active": false, "kinetic_energy": "O 56%, S 44%", "motion": "stretches S–O antisymmetrically"}, {"frequency_cm-1": 1168, "symmetry": "Bu (⊥ b)", "relative_intensity": 26, "raman_active": false, "kinetic_energy": "O 55%, S 43%", "motion": "stretches S–O antisymmetrically"}, {"frequency_cm-1": 1197, "symmetry": "Ag", "relative_intensity": null, "raman_active": true, "kinetic_energy": "O 54%, S 42%", "motion": "stretches S–O antisymmetrically"}, {"frequency_cm-1": 1203, "symmetry": "Bg", "relative_intensity": null, "raman_active": true, "kinetic_energy": "O 55%, S 43%", "motion": "stretches S–O antisymmetrically"}, {"frequency_cm-1": 1634, "symmetry": "Bu (⊥ b)", "relative_intensity": 0, "raman_active": false, "kinetic_energy": "H 94%", "motion": "bends H₂O groups"}, {"frequency_cm-1": 1638, "symmetry": "Au (∥ b)", "relative_intensity": 0, "raman_active": false, "kinetic_energy": "H 94%", "motion": "bends H₂O groups"}, {"frequency_cm-1": 1640, "symmetry": "Ag", "relative_intensity": null, "raman_active": true, "kinetic_energy": "H 94%", "motion": "bends H₂O groups"}, {"frequency_cm-1": 1644, "symmetry": "Bg", "relative_intensity": null, "raman_active": true, "kinetic_energy": "H 94%", "motion": "bends H₂O groups"}, {"frequency_cm-1": 1677, "symmetry": "Ag", "relative_intensity": null, "raman_active": true, "kinetic_energy": "H 93%", "motion": "bends H₂O groups"}, {"frequency_cm-1": 1679, "symmetry": "Bg", "relative_intensity": null, "raman_active": true, "kinetic_energy": "H 93%", "motion": "bends H₂O groups"}, {"frequency_cm-1": 1682, "symmetry": "Au (∥ b)", "relative_intensity": 0, "raman_active": false, "kinetic_energy": "H 93%", "motion": "bends H₂O groups"}, {"frequency_cm-1": 1685, "symmetry": "Bu (⊥ b)", "relative_intensity": 21, "raman_active": false, "kinetic_energy": "H 93%", "motion": "bends H₂O groups"}, {"frequency_cm-1": 3320, "symmetry": "Au (∥ b)", "relative_intensity": 87, "raman_active": false, "kinetic_energy": "H 94%", "motion": "stretches O–H"}, {"frequency_cm-1": 3321, "symmetry": "Ag", "relative_intensity": null, "raman_active": true, "kinetic_energy": "H 93%", "motion": "stretches O–H"}, {"frequency_cm-1": 3326, "symmetry": "Bu (⊥ b)", "relative_intensity": 94, "raman_active": false, "kinetic_energy": "H 96%", "motion": "stretches O–H symmetrically"}, {"frequency_cm-1": 3330, "symmetry": "Au (∥ b)", "relative_intensity": 74, "raman_active": false, "kinetic_energy": "H 94%", "motion": "stretches O–H"}, {"frequency_cm-1": 3332, "symmetry": "Ag", "relative_intensity": null, "raman_active": true, "kinetic_energy": "H 95%", "motion": "stretches O–H"}, {"frequency_cm-1": 3336, "symmetry": "Bg", "relative_intensity": null, "raman_active": true, "kinetic_energy": "H 96%", "motion": "stretches O–H symmetrically"}, {"frequency_cm-1": 3343, "symmetry": "Bg", "relative_intensity": null, "raman_active": true, "kinetic_energy": "H 92%", "motion": "stretches O–H antisymmetrically"}, {"frequency_cm-1": 3352, "symmetry": "Bu (⊥ b)", "relative_intensity": 21, "raman_active": false, "kinetic_energy": "H 92%", "motion": "stretches O–H antisymmetrically"}, {"frequency_cm-1": 3489, "symmetry": "Bu (⊥ b)", "relative_intensity": 83, "raman_active": false, "kinetic_energy": "H 94%", "motion": "stretches O–H"}, {"frequency_cm-1": 3491, "symmetry": "Ag", "relative_intensity": null, "raman_active": true, "kinetic_energy": "H 94%", "motion": "stretches O–H"}, {"frequency_cm-1": 3491, "symmetry": "Au (∥ b)", "relative_intensity": 20, "raman_active": false, "kinetic_energy": "H 96%", "motion": "stretches O–H symmetrically"}, {"frequency_cm-1": 3495, "symmetry": "Bg", "relative_intensity": null, "raman_active": true, "kinetic_energy": "H 95%", "motion": "stretches O–H"}, {"frequency_cm-1": 3523, "symmetry": "Bu (⊥ b)", "relative_intensity": 100, "raman_active": false, "kinetic_energy": "H 94%", "motion": "stretches O–H"}, {"frequency_cm-1": 3524, "symmetry": "Ag", "relative_intensity": null, "raman_active": true, "kinetic_energy": "H 94%", "motion": "stretches O–H"}, {"frequency_cm-1": 3539, "symmetry": "Au (∥ b)", "relative_intensity": 2, "raman_active": false, "kinetic_energy": "H 93%", "motion": "stretches O–H antisymmetrically"}, {"frequency_cm-1": 3546, "symmetry": "Bg", "relative_intensity": null, "raman_active": true, "kinetic_energy": "H 93%", "motion": "stretches O–H antisymmetrically"}]}, "structure": {"cell": {"a": 5.468, "b": 8.162, "c": 11.006, "beta": 99.78}, "sites": [["Na", "4e", 0.1215, 0.0726, 0.3637], ["Ni", "2a", 0, 0, 0], ["H", "4e", 0.2361, 0.7249, 0.0122], ["H", "4e", 0.2208, 0.6364, 0.3432], ["H", "4e", 0.2308, 0.0551, 0.8202], ["H", "4e", 0.3233, 0.6925, 0.637], ["S", "4e", 0.3771, 0.2146, 0.6365], ["O", "4e", 0.1211, 0.5354, 0.336], ["O", "4e", 0.1736, 0.7126, 0.5764], ["O", "4e", 0.2113, 0.0846, 0.5796], ["O", "4e", 0.3207, 0.1272, 0.0718], ["O", "4e", 0.3571, 0.2314, 0.7696], ["O", "4e", 0.3589, 0.6737, 0.87]], "relaxed_in": "r²SCAN+U (U = 2.4 eV on Ni)", "starting_structure": "a measured one from the Crystallography Open Database"}, "ground_state": {"method": "r²SCAN+U", "program": "dft", "energy_above_hull_meV_per_atom": 0, "magnetic_order": "ferromagnetic", "kind_of_order_is_decided_in_this_method": false}, "notes_on_the_results": {"notes": ["The second strongest line, at 3326 cm⁻¹, is 94% as strong as the strongest, so a small error could make them change places.", "The Born charges, as means over directions and each element's atoms, are 1.13 for Na, 2.04 for Ni, 0.60 for H, 3.40 for S and −1.33 for O. A line's dipole needn't follow from the mean Born charges, since their principal values run from 0.25 to 1.32 for H and from −2.49 to −0.74 for O.", "The remaining notes are on the crystal's structure and ground state.", "The magnetic order is undecided, since the lowest states are too close to rank with confidence."]}, "run_times": {"this_property": ["r²SCAN+U finite-difference Γ-point phonons with their ground state (50 atoms, 24 k-points, spin-polarised): 91 min on 16 vCPUs (Intel Xeon).", "r²SCAN+U single point with Berry-phase polarisation, 76 runs (50 atoms, 30 k-points, spin-polarised): 18 s to 1.9 min each on 16 vCPUs, summing to 57 min.", "HSE06 single point (50 atoms, 6 k-points, spin-polarised): 46 s on 16 vCPUs (Intel Xeon).", "HSE06 DFPT permittivity and Born charges with their ground state (50 atoms, 6 k-points, further k-points of its own for the field's response, spin-polarised): 17 min on 32 vCPUs (Intel Xeon).", "Together these used 48 vCPU-hours."]}}